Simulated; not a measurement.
{"formula": "C2H6Br3InSe", "space_group": "Pnma", "property": "orbital make-up of the electronic states", "method": {"name": "r²SCAN+rVV10, with Löwdin's projections of the states", "program": "our DFT code", "known_error": "In our tests on 61 crystals, our DFT code and VASP agreed within 0.05 eV on a centre and 1 point on a share nine times in ten, but another choice of orbitals often changes a share by 10 to 60% of itself, and typically moves a centre by 0.1 eV, or by 0.3 for an early metal's d and 0.7 for a metal's p."}, "notes": ["Our DFT code projects the states on free atoms' orbitals, made orthogonal by Löwdin's method, and our own script averages over energy, so counts and shares are approximate.", "A shell's centre is the mean energy of the middle 80% of its filled states, over all its element's atoms, and its marks are the means around their 10% and 90% points. Its count includes its share of the bonds, so a formally empty shell has one too.", "Energies are from the valence-band top, and states are counted down to −12 eV, or −17 for In 5s, In 5p, C 2p, Se 4p and Br 4p. A shell may have gaps between its marks, so its centre is a mean and needn't be a level. Weight in a distant band can pull a mark far out, and the centre too.", "The shares of the highest filled and the lowest empty state are means over any states that are degenerate with them. Those within 0.3 eV can differ, since a flatter band nearby can outweigh that state.", "The rest of the states lies in shells that aren't named, such as most elements' outer s, or in no orbital, as between the atoms.", "These states are calculated without spin–orbit coupling, which would split Br 4p, In 5p and Se 4p.", "The remaining notes are on the crystal's structure and ground state.", "In a crystal of molecules, the gap in r²SCAN+rVV10 was typically 35 to 45% narrower than by G₀W₀ in our tests."], "values": {"filled_shells": {"In 5s": {"electrons_per_atom": 1.0, "centre_eV": -5.37, "lower_mark_eV": -13.3, "upper_mark_eV": -3.7}, "In 5p": {"electrons_per_atom": 1.5, "centre_eV": null, "lower_mark_eV": null, "upper_mark_eV": -1.1}, "C 2p": {"electrons_per_atom": 3.4, "centre_eV": null, "lower_mark_eV": null, "upper_mark_eV": -2.3}, "H 1s": {"electrons_per_atom": 0.7, "centre_eV": -5.18, "lower_mark_eV": -10.9, "upper_mark_eV": -2.5}, "Se 4p": {"electrons_per_atom": 3.8, "centre_eV": null, "lower_mark_eV": null, "upper_mark_eV": -0.3}, "Br 4p": {"electrons_per_atom": 5.4, "centre_eV": -1.05, "lower_mark_eV": -2.9, "upper_mark_eV": -0.3}}, "shares_within_0.3_eV_of_the_valence_band_top_percent": {"Br 4p": 71, "Se 4p": 23, "H 1s": 2, "C 2p": 1, "In 5p": 1, "the rest": 2}, "shares_within_0.3_eV_of_the_conduction_band_bottom_percent": {"In 5s": 46, "Br 4p": 29, "Se 4p": 12, "In 5p": 2, "H 1s": 2, "C 2p": 1, "the rest": 8}, "shares_of_the_highest_filled_state_percent": {"Br 4p": 71, "Se 4p": 24, "H 1s": 1, "C 2p": 1, "In 5p": 1, "the rest": 1}, "shares_of_the_lowest_empty_state_percent": {"In 5s": 43, "Br 4p": 27, "Se 4p": 13, "H 1s": 3, "C 2p": 3, "In 5p": 1, "the rest": 10}}, "structure": {"cell": {"a": 13.412, "b": 10.157, "c": 6.726}, "sites": [["In", "4c", 0.2359, 0.25, 0.1676], ["C", "8d", 0.0673, 0.1078, 0.8266], ["H", "8d", 0.0211, 0.1263, 0.9565], ["H", "8d", 0.0237, 0.1081, 0.6902], ["H", "8d", 0.1089, 0.0166, 0.8409], ["Se", "4c", 0.1641, 0.25, 0.7993], ["Br", "4c", 0.4234, 0.25, 0.1637], ["Br", "8d", 0.1708, 0.0433, 0.3297]], "relaxed_in": "r²SCAN+rVV10", "starting_structure": "a measured one from the Crystallography Open Database"}, "ground_state": {"method": "r²SCAN+rVV10", "program": "our DFT code", "energy_above_hull_meV_per_atom": 43, "magnetic_order": "none"}, "notes_on_the_results": {"notes": ["Part of In 5p lies far down, among the s bands, which pull its lower mark down to −14.0 eV, and can pull its centre too, which comes out at −5.15 eV, so neither is given as a value.", "Part of C 2p lies far down, among the s bands, which pull its lower mark down to −6.3 eV, and can pull its centre too, which comes out at −4.24 eV, so neither is given as a value.", "Part of Se 4p lies far down, among the s bands, which pull its lower mark down to −7.4 eV, and can pull its centre too, which comes out at −2.61 eV, so neither is given as a value."]}, "run_times": {"this_property": ["Our DFT code, r²SCAN+rVV10 single point with density of states (52 atoms, 36 k-points, 270-point k-mesh for the density of states): 83 s on 16 vCPUs (AMD EPYC)."]}}